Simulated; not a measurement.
{"formula": "AgBiCr4O14", "space_group": "I4", "property": "effective masses", "method": {"name": "r²SCAN without spin–orbit coupling or phonons, as the bare bands' conductivity masses, averaged over each edge's carriers at 300 K", "program": "The DFT code and BoltzTraP2 26.3.1"}, "notes": ["A carrier's mass is the harmonic mean over directions.", "The distance to the next band is the least at one k-point, among the states within 0.1 eV of the edge.", "A density-of-states mass gives the effective density of states at 300 K, and can lie under the conductivity mass where a band isn't parabolic.", "Spin–orbit coupling on its heavy atoms can change the masses markedly.", "Values are capped at 50 mₑ. A heavier mass is only rough, and the interpolation's noise can make it far too light.", "Coordinates of k are in the reciprocal axes of the conventional cell.", "The remaining notes are on the crystal's structure and ground state.", "With spin–orbit coupling a gap in r²SCAN is usually too narrow, so it needn't be nearer the real one than the gap without."], "caution": "Some of these results are doubtful; see the notes after them.", "values": {"electron_mass_mₑ": 13, "electron_masses_by_direction_mₑ": {"in the ab plane": 11, "along c": 24}, "electron_density_of_states_mass_mₑ": 14, "effective_density_of_conduction_states_at_300_K_per_cm3": 1.2e+21, "conduction_bottom_at": "zone-boundary point k = (1, 0, 0)", "distance_to_the_next_conduction_band_eV": 0.0, "hole_mass_mₑ": 48, "hole_masses_by_direction_mₑ": {"in the ab plane": "over 50", "along c": 40}, "hole_density_of_states_mass_mₑ": 26, "effective_density_of_valence_states_at_300_K_per_cm3": 3.4e+21, "valence_top_at": "zone-boundary point k = (0.5, 0.5, 0.5)", "distance_to_the_next_valence_band_eV": 0.1}, "structure": {"cell": {"a": 8.537, "c": 8.056}, "sites": [["Ag", "2a", 0, 0, -0.0075], ["Bi", "2a", 0, 0, 0.4107], ["Cr", "8c", 0.1205, 0.3379, 0.7104], ["O", "4b", 0, 0.5, 0.1861], ["O", "8c", 0.0724, 0.246, 0.8743], ["O", "8c", 0.0991, 0.2256, 0.5491], ["O", "8c", 0.1031, 0.8015, 0.2227]], "relaxed_in": "r²SCAN", "starting_structure": "a measured one from the Crystallography Open Database"}, "ground_state": {"method": "r²SCAN", "program": "dft", "energy_above_hull_meV_per_atom": 0, "magnetic_order": "none"}, "notes_on_the_results": {"notes": ["Holes, whose edge lies at the zone-boundary point k = (0.5, 0.5, 0.5): 53 mₑ in the ab plane and 40.2 along c, with a harmonic mean of 48.0. Their density-of-states mass, with all bands and valleys, is 26.1 mₑ. At the edge's own wavevector, the next band lies 0.23 eV lower. Among the states within 0.1 eV of the edge, that vertical distance falls to about 0.10 eV.", "The remaining notes are on the crystal's structure and ground state.", "Without spin–orbit coupling, a wide gap in r²SCAN of an oxide of Bi is typically within about 10% of the measured edge of absorption."], "on_the_method": {"known_error": "We have no test on bands as narrow as its electrons' and holes', whose masses depend strongly on the functional, and whose real carriers often hop as small polarons."}}, "run_times": {"this_property": ["r²SCAN single point with band energies, 2 runs (20 atoms, 32 k-points): 9 s (bands at 1 k-point) and 19 s (bands at 32 k-points) on 4 vCPUs (AMD EPYC).", "r²SCAN single point with band energies, 4 runs (20 atoms, 32 k-points): from 15 s (bands at 94 k-points) to 47 s (bands at 320 k-points) on 16 vCPUs (AMD EPYC), summing to 2.4 min.", "BoltzTraP2, band interpolation and Boltzmann transport (20 atoms, 9 bands, 308 irreducible k-points): 6 s on 4 vCPUs (AMD EPYC).", "Together these used 40 vCPU-minutes."]}}